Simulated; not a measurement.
{"formula": "ZrGeTe4", "space_group": "Cmc2_1", "property": "phonon spectrum", "method": {"name": "harmonic phonons by finite displacements in r²SCAN+rVV10", "program": "The DFT code for the forces and phonopy 4.13 for the interpolation, with our own scripts for the force constants and sums", "known_error": "In our tests of r²SCAN on insulators without moments, the highest optical frequency at Γ, without any longitudinal shift, was typically 1.3% from the measured one (91 crystals) and the entropy at 298 K 1.2% (62), with nine in ten within about 6 and 4%, but one soft polar mode was 30% too low."}, "notes": ["The force constants are from frozen waves at 6 distinct wavevectors, on a superlattice that is at least 8 Å across. One 10.5 Å across wasn't run, since it might have passed our limits on one calculation's memory, time or number of runs.", "The LO–TO splitting is from Born charges and ε∞ found by perturbation theory with r²SCAN.", "The optical frequencies at Γ are without the shift of the longitudinal modes.", "The sums over the modes are given whether or not the crystal survives to each temperature, and leave out anharmonicity and thermal expansion.", "An instability between the calculated wavevectors could be missed, as could a weak one to a uniform strain.", "The Debye temperature is that of a Debye spectrum with the same mean frequency, and can lie far from the usual one, which rests on the sound waves.", "The dispersion's lines are in the reciprocal axes of the conventional cell, and run from Γ up to the wave that doubles the primitive cell. A point with * is interpolated, which is least sure for the lowest branches, and can make a real mode imaginary. At ζ = 0 the longitudinal modes have their shift for that direction. On a superlattice under 10 Å across, a low mode with * can be off by half or more, as one was in our test of HfVGe.", "Wavevectors q are in the reciprocal axes of the conventional cell. After ≡ comes the shortest equivalent one.", "The values leave out spin–orbit coupling."], "caution": "Some of these results are doubtful; see the notes after them.", "structure": {"cell": {"a": 4.007, "b": 16.194, "c": 11.078}, "sites": [["Zr", "4a", 0, 0.1529, 0], ["Ge", "4a", 0, 0.2716, 0.1911], ["Te", "4a", 0, 0.1208, 0.7264], ["Te", "4a", 0, 0.2217, 0.4233], ["Te", "4a", 0, 0.3994, 0.6859], ["Te", "4a", 0, 0.4815, 0.4698]], "relaxed_in": "r²SCAN+rVV10", "starting_structure": "a measured one from the Crystallography Open Database"}, "values": {"has_imaginary_modes": false, "highest_frequency_cm-1": 240, "optical_frequencies_at_gamma_cm-1": [42, 42, 53, 56, 58, 65, 74, 75, 77, 83, 85, 87, 88, 92, 99, 103, 110, 116, 119, 168, 168, 174, 175, 176, 177, 179, 185, 187, 201, 221, 221, 237, 239], "highest_longitudinal_frequency_at_gamma_cm-1": 240, "frequencies_at_zone_boundary_cm-1": {"q = (1, 0, 0) ≡ (0, 1, 0)": [22, 27, 32, 42, 46, 49, 55, 56, 64, 73, 74, 75, 80, 85, 86, 87, 96, 98, 107, 110, 115, 117, 168, 169, 174, 175, 177, 177, 180, 186, 188, 199, 220, 225, 237, 239], "q = (0, 0, 1/2)": [25, 25, 27, 27, 48, 48, 61, 61, 64, 64, 76, 76, 84, 84, 88, 88, 96, 96, 107, 107, 118, 118, 168, 168, 176, 176, 177, 177, 183, 183, 196, 196, 222, 222, 238, 238], "q = (1, 0, 1/2) ≡ (0, 1, 1/2)": [27, 27, 32, 32, 56, 56, 61, 61, 61, 61, 75, 75, 82, 82, 87, 87, 97, 97, 107, 107, 116, 116, 168, 168, 175, 175, 177, 177, 185, 185, 195, 195, 222, 222, 238, 238], "q = (1/2, 1/2, 1/2)": [53, 53, 68, 68, 74, 74, 81, 81, 83, 83, 95, 95, 99, 99, 100, 100, 106, 106, 111, 111, 123, 123, 167, 167, 169, 169, 175, 175, 183, 183, 193, 193, 215, 215, 220, 220], "q = (1/2, 1/2, 0)": [54, 54, 63, 65, 74, 74, 81, 83, 85, 86, 95, 96, 97, 98, 101, 102, 102, 103, 112, 113, 122, 124, 166, 166, 168, 171, 175, 175, 182, 184, 192, 193, 214, 217, 218, 220]}, "dispersion_cm-1": {"(ζ, 0, 0)": {"ζ = 0": [0, 0, 0, 42, 43, 53, 56, 58, 67, 74, 75, 77, 83, 85, 87, 89, 92, 99, 103, 110, 116, 119, 168, 170, 174, 175, 176, 179, 185, 187, 194, 201, 221, 221, 237, 239], "ζ = 1/2*": [54, 54, 64, 65, 73, 74, 80, 83, 85, 87, 96, 96, 97, 97, 100, 102, 103, 103, 112, 113, 122, 124, 166, 166, 168, 170, 175, 175, 182, 183, 192, 193, 214, 217, 218, 219], "ζ = 1": [22, 27, 32, 42, 46, 49, 55, 56, 64, 73, 74, 75, 80, 85, 86, 87, 96, 98, 107, 110, 115, 117, 168, 169, 174, 175, 177, 177, 180, 186, 188, 199, 220, 225, 237, 239]}, "(0, ζ, 0)": {"ζ = 0": [0, 0, 0, 42, 43, 53, 56, 58, 65, 74, 76, 77, 83, 85, 87, 88, 92, 100, 103, 110, 117, 119, 168, 168, 174, 175, 176, 177, 179, 185, 187, 202, 221, 223, 237, 239], "ζ = 1/2*": [15, 17, 22, 43, 45, 54, 54, 56, 65, 74, 74, 75, 81, 86, 87, 88, 93, 100, 105, 110, 115, 118, 168, 169, 174, 175, 177, 177, 179, 186, 187, 200, 221, 224, 237, 239], "ζ = 1": [22, 27, 32, 42, 46, 49, 55, 56, 64, 73, 74, 75, 80, 85, 86, 87, 96, 98, 107, 110, 115, 117, 168, 169, 174, 175, 177, 177, 180, 186, 188, 199, 220, 225, 237, 239]}, "(0, 0, ζ)": {"ζ = 0": [0, 0, 0, 42, 43, 53, 57, 58, 65, 74, 75, 77, 83, 85, 87, 88, 92, 99, 103, 110, 116, 119, 168, 168, 174, 176, 177, 179, 183, 185, 188, 201, 221, 222, 237, 240], "ζ = 1/4*": [13, 14, 24, 37, 40, 56, 57, 59, 64, 72, 75, 76, 83, 84, 87, 88, 93, 99, 104, 109, 117, 119, 168, 168, 174, 176, 177, 178, 183, 185, 191, 200, 222, 222, 237, 239], "ζ = 1/2": [25, 25, 27, 27, 48, 48, 61, 61, 64, 64, 76, 76, 84, 84, 88, 88, 96, 96, 107, 107, 118, 118, 168, 168, 176, 176, 177, 177, 183, 183, 196, 196, 222, 222, 238, 238]}}, "density_of_states": {"bin_width_cm-1": 20, "percent_of_modes": [0, 3, 10, 13, 19, 15, 1, 0, 16, 11, 6, 6]}, "mean_frequency_cm-1": 125, "mean_frequency_by_element_cm-1": {"Zr": 169, "Ge": 160, "Te": 105}, "debye_temperature_of_the_mean_frequency_K": 239, "widest_gap_cm-1": 40, "branch_groups": [{"branches": 22, "range_cm-1": [0, 124], "kinetic_energy_percent": {"Te": 87}}, {"branches": 10, "range_cm-1": [164, 202], "kinetic_energy_percent": {"Zr": 36, "Te": 34, "Ge": 30}}, {"branches": 4, "range_cm-1": [210, 240], "kinetic_energy_percent": {"Te": 36, "Zr": 36, "Ge": 28}}], "zero_point_energy_meV_per_atom": 23.2, "vibrational_free_energy_meV_per_atom": {"50 K": 22, "100 K": 16, "200 K": -10, "298 K": -48, "600 K": -206, "1000 K": -477}, "vibrational_entropy_J_per_K_mol_atoms": {"50 K": 6.6, "100 K": 17.1, "200 K": 31.8, "298 K": 41.3, "600 K": 58.4, "1000 K": 71.0}, "isochoric_heat_capacity_J_per_K_mol_atoms": {"50 K": 11.0, "100 K": 18.8, "200 K": 23.1, "298 K": 24.1, "600 K": 24.7, "1000 K": 24.9}, "isochoric_specific_heat_at_298_K_J_per_g_K": 0.214, "mean_on_site_force_constant_N_per_m": {"Zr": 167, "Ge": 123, "Te": 101}, "rms_displacement_along_one_axis_at_298_K_Å": {"Zr": 0.091, "Ge": 0.103, "Te": 0.107}, "rms_displacement_along_one_axis_at_0_K_Å": {"Zr": 0.037, "Ge": 0.043, "Te": 0.04}, "rms_displacement_by_axis_at_298_K_Å": {"Zr": {"a": 0.083, "b": 0.1, "c": 0.089}, "Ge": {"a": 0.098, "b": 0.113, "c": 0.098}, "Te": {"a": 0.104, "b": 0.111, "c": 0.105}}}, "measured": ["Measured: highest zone-centre phonon 240.8 cm⁻¹ (Raman)."], "ground_state": {"method": "r²SCAN+rVV10", "program": "dft", "energy_above_hull_meV_per_atom": 0, "magnetic_order": "none"}, "notes_on_the_results": {"notes": ["The zone's boundary is listed only where a wave doubles the cell. The softest mode there has 75% of its kinetic energy on Te, 14% on Zr and 11% on Ge, and moves the atoms mostly along a.", "The displacements are rough, since they rest on long waves that slide layers, chains or molecules past one another.", "The remaining notes are on the crystal's structure and ground state.", "In r²SCAN+rVV10, a gap as narrow as this crystal's is often half the real one, or less."]}, "run_times": {"this_property": ["r²SCAN+rVV10 single point, 97 runs: from 23 s (12 atoms, 192 k-points) to 1.8 min (24 atoms, 96 k-points) on 16 vCPUs (AMD EPYC), summing to 1.8 h.", "r²SCAN DFPT permittivity and Born charges with their ground state (12 atoms, 120 k-points, further k-points of its own for the field's response): 2.6 min on 16 vCPUs (AMD EPYC).", "phonopy, phonon spectrum and thermal properties from given force constants (12 atoms): 6 s on 4 vCPUs (Intel Xeon).", "phonopy, phonon density of states from given force constants (12 atoms): 3 s on 4 vCPUs (Intel Xeon).", "phonopy, phonon dispersion from given force constants (12 atoms): 2 s on 4 vCPUs (Intel Xeon).", "Together these used 29 vCPU-hours."]}}